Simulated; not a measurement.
{"material": "amorphous Ge₄₈As₁₃Te₃₉", "nominal_atomic_percent": {"As": 13.0, "Ge": 48.0, "Te": 39.0}, "how_its_cells_were_made": "A learned potential (a NEP) cooled 6 melts of about 100 atoms (starting temperature 1200 K) at 0.7 K/ps, under 0.3 GPa, and another, PET-MAD, annealed them. VASP, in r²SCAN+rVV10 without spin, then relaxed each glass's atoms and volume at 0 K. The melts were cooled under a load, which was chosen to bring six trial glasses near their measured densities. So fast a quench leaves more disorder than a real glass has, and the composition may really crystallise or unmix.", "cell": "Number 3 of 6. One cell's values scatter about the glass's.", "atoms_in_the_cell": {"As": 12, "Ge": 47, "Te": 38}, "structure": {"method": "A learned potential's quench, last relaxed in r²SCAN+rVV10 by our DFT code.", "cubic_cell_side_angstrom": 13.998, "positions_angstrom": {"As": [[10.13, 10.36, 4.66], [13.6, 9.82, 3.1], [1.88, 6.81, 8.19], [12.99, 12.62, 6.7], [4.89, 8.13, 9.76], [6.74, 4.51, 12.85], [12.41, 3.89, 4.85], [2.79, 4.64, 7.42], [3.23, 11.84, 11.25], [7.4, 13.36, 9.13], [10.48, 12.4, 1.03], [11.0, 7.56, 5.14]], "Ge": [[6.01, 2.33, 0.04], [12.67, 4.75, 0.06], [2.3, 7.84, 0.64], [0.65, 2.94, 5.19], [12.02, 0.11, 0.02], [9.43, 3.77, 9.61], [11.69, 11.44, 3.06], [3.21, 7.01, 3.0], [4.65, 5.68, 0.22], [1.68, 3.14, 9.28], [7.52, 7.28, 9.8], [5.79, 11.35, 6.16], [5.18, 10.43, 10.65], [12.16, 7.83, 2.92], [1.5, 6.69, 12.53], [4.96, 3.99, 3.81], [2.41, 4.81, 4.89], [8.29, 4.49, 6.14], [5.51, 2.8, 9.5], [2.98, 6.65, 10.46], [6.85, 10.9, 12.44], [7.3, 13.22, 11.61], [0.81, 2.21, 1.46], [10.8, 5.68, 12.66], [6.22, 11.25, 8.57], [11.01, 11.15, 6.79], [0.6, 9.73, 0.84], [12.02, 3.5, 7.32], [6.72, 1.37, 6.49], [10.25, 10.42, 10.21], [9.59, 12.29, 8.72], [8.68, 1.13, 12.24], [12.64, 9.2, 13.39], [13.91, 11.93, 10.05], [11.08, 0.97, 11.83], [12.96, 6.06, 5.88], [7.57, 2.99, 10.99], [7.3, 12.77, 3.15], [12.58, 13.33, 4.38], [3.88, 12.64, 5.21], [8.37, 1.77, 0.6], [1.81, 11.38, 4.23], [0.5, 0.11, 13.94], [3.48, 1.33, 8.77], [5.45, 10.91, 0.65], [6.05, 8.95, 5.43], [9.21, 0.08, 2.25]], "Te": [[4.67, 8.52, 13.5], [1.9, 11.98, 0.67], [5.89, 6.28, 2.53], [3.96, 8.74, 7.34], [12.01, 2.51, 1.39], [11.54, 13.94, 9.47], [1.13, 7.3, 5.17], [1.51, 9.89, 11.02], [8.84, 4.39, 0.54], [9.5, 5.67, 4.08], [10.61, 8.22, 0.81], [5.49, 4.68, 7.55], [11.98, 11.41, 12.01], [13.1, 7.4, 11.54], [8.72, 9.0, 11.83], [13.83, 5.96, 2.08], [10.61, 1.07, 4.32], [9.78, 6.05, 8.52], [9.53, 2.16, 7.45], [4.87, 13.58, 2.89], [7.89, 12.96, 5.7], [3.9, 2.97, 1.44], [3.93, 1.2, 6.14], [0.83, 0.62, 3.72], [3.85, 9.6, 3.54], [3.1, 12.74, 8.74], [13.43, 5.68, 8.49], [0.83, 0.31, 11.38], [7.9, 9.19, 7.9], [5.03, 0.4, 12.49], [7.36, 2.68, 4.17], [0.94, 4.12, 12.91], [0.69, 10.59, 6.57], [11.91, 9.32, 8.52], [0.13, 1.7, 7.51], [7.49, 10.31, 2.37], [4.02, 4.25, 11.22], [11.69, 3.44, 10.97]]}}, "density": {"method": "The volume that VASP's r²SCAN+rVV10 gave after the learned potential's quench.", "known_error": "It was about 4% under the measured density in 32 chalcogenide glasses and films.", "g_per_cm3": 5.55}, "thermal_conductivity": {"method": "Calculated by the harmonic theory of Allen and Feldman, in r²SCAN+rVV10 without spin, by our plane-wave PAW DFT code. That relaxed the cell's atoms again at its volume, to 0.003 eV/Å, and found its force constants by perturbation theory, at 300 eV and Γ. They were interpolated to 4×4×4 wavevectors. The long-ranged forces of the Born charges are left out in this cell, where the filled and empty levels at that k-point, which may be a defect's, lie within 0.5 eV, and the levels there are smeared by 0.05 eV. A mode's diffusivity sums its couplings to the others by the heat flux, and we gave that sum's delta function a Gaussian's standard deviation of 0.38 meV, which is four spacings of the lower half of the modes. The modes have Bose–Einstein statistics, and the structure is frozen at every temperature. Anharmonicity, the long free paths of sound waves, any electrons' heat and a film's interfaces are left out.", "known_error": "It usually reads low, and it failed its check on changes. For about 35 chalcogenide glasses and films at room temperature, it gave a median of about 0.75 of the measured value, and 0.6 to 1.15 for eight in ten. Most bulk selenides read about 0.7, as did Ge₂Sb₂Te₅, the best-measured film, while one laboratory's films and two Te-rich glasses mostly read high. It followed the changes among bulk Ge–Ga–Se glasses, but among like tellurides it did worse than assuming none. Other temperatures are unchecked, and many such glasses soften or crystallise below 600 K.", "at_300_k_w_per_m_k": 0.188, "along_x_y_and_z_at_300_k_w_per_m_k": [0.194, 0.179, 0.191], "by_temperature_w_per_m_k": {"100 K": 0.171, "150 K": 0.181, "200 K": 0.185, "250 K": 0.187, "300 K": 0.188, "400 K": 0.189, "500 K": 0.19, "600 K": 0.19}}, "run_times": ["r²SCAN+rVV10 relaxation, perturbation theory and Allen–Feldman sums in our DFT code (97 atoms): 836 s on 16 vCPUs (AMD EPYC)."]}